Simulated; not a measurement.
{"formula": "BaSrTe4", "space_group": "P4/nbm", "property": "relaxed structure and formation energy", "method": {"name": "r²SCAN+rVV10", "program": "dft", "known_error": "On compounds with a large volume per atom in our tests, it missed measured formation enthalpies by 0.06 eV per atom and volumes by 1.7% on average. Its competing phases and elements may have used one too. Put on one zero, their energies agreed within 0.13 meV per atom in nine of ten, but about one magnetic run in fifty ended in another state."}, "notes": ["A learned potential took the relaxation's first steps, and DFT finished it. No distortion of lower symmetry was looked for, except any that an order of spins or orbitals brings, so the crystal may be unstable against one.", "The values with spin–orbit coupling rest on a further run, with no atom moved. All the others leave it out.", "The hull is built from a list of measured and predicted phases of these elements, in the same method. Most of those were relaxed by a learned potential and then loosely by DFT, which in a few left the potential's cell as it was.", "The formation energy is relative to bcc Ba, fcc Sr (ferromagnetic in r²SCAN+rVV10, unlike the real metal; the moments lower that metal by about 8 meV per Sr atom) and trigonal Te.", "Our list of phases has no other structure of this formula, so none was compared.", "Without spin–orbit coupling, a narrow gap in r²SCAN+rVV10 of a compound of Sb, Te, Hg or Tl can be too wide as well as too narrow."], "caution": "Some of these results are doubtful; see the notes after them.", "values": {"formation_energy_eV_per_atom": -1.389, "energy_above_hull_meV_per_atom": 14, "cohesive_energy_eV_per_atom": 3.75, "band_gap_eV": 0.63, "gap_is_direct": false, "least_direct_gap_eV": 1.36, "density_g_per_cm3": 5.58, "volume_Å3_per_atom": 36.48, "magnetic_order": "none", "formation_energy_with_spin_orbit_eV_per_atom": -1.382, "band_gap_with_spin_orbit_eV": 0.58, "least_direct_gap_with_spin_orbit_eV": 1.3, "dimensions_of_bonding": 3, "is_polar": false, "nearest_neighbours_Å": {"Te–Te": 2.79, "Sr–Te": 3.44, "Ba–Te": 3.57}, "neighbours": {"Ba": "8 Te at 3.57 Å", "Sr": "8 Te at 3.44 Å [SrTe₈ square antiprism]", "Te": "1 Te at 2.79 Å, 2 Sr at 3.44 Å and 2 Ba at 3.57 Å"}, "lowest_mixture_of_other_formulas": [{"formula": "BaTe3", "space_group": "P-42_1m", "share_of_atoms": 0.667, "formation_energy_eV_per_atom": -1.085, "structure_is_from": "the Materials Project"}, {"formula": "SrTe", "space_group": "Fm-3m", "share_of_atoms": 0.333, "formation_energy_eV_per_atom": -2.04, "structure_is_from": "the Materials Project"}], "energy_above_that_mixture_meV_per_atom": 14}, "structure": {"origin_choice": 2, "cell": {"a": 7.109, "c": 8.662}, "sites": [["Ba", "2a", 0.25, 0.25, 0], ["Sr", "2b", 0.25, 0.25, 0.5], ["Te", "8m", 0.1113, 0.8887, 0.2623]], "relaxed_in": "r²SCAN+rVV10", "before_relaxation": {"source": "a calculated one from the Alexandria database", "space_group": "P4/nbm", "origin_choice": 2, "cell": {"a": 7.135, "c": 8.861}, "sites": [["Ba", "2a", 0.25, 0.25, 0], ["Sr", "2b", 0.25, 0.25, 0.5], ["Te", "8m", 0.1099, 0.8901, 0.2627]]}}, "notes_on_the_results": {"notes": ["With a gap as narrow as this crystal's, r²SCAN+rVV10 can put the wrong valley lowest, as it does in Ge.", "Through its 8 Te, Ba shares faces with 2 Sr, edges with 4 Ba, and corners with 8 Sr. Through its 8 Te, Sr shares faces with 2 Ba, edges with 4 Sr, and corners with 8 Ba.", "The relaxed crystal is itself among the listed phases, one from Alexandria.", "No moments survive from a start with parallel spins.", "The band gap is indirect, from Γ to a point near k = (0.29, 0.25, 0.04). The least direct gap lies at Γ. Here k is in the reciprocal axes of the conventional cell."]}, "run_times": {"relaxation_and_ground_state": ["The learned potential PET-MAD, first guess at the structure, which DFT may not use (12 atoms): 12 s on 4 vCPUs (AMD EPYC).", "r²SCAN+rVV10 single point, 2 runs (12 atoms, 36 k-points): 13 s and 22 s (spin-polarised) on 4 vCPUs (AMD EPYC).", "r²SCAN+rVV10 relaxation, 2 runs (12 atoms): 10 s (96 k-points, 2 steps) and 15 s (48 k-points, 7 steps) on 16 vCPUs (AMD EPYC).", "r²SCAN+rVV10 single point with band energies (12 atoms, 54 k-points, bands at 39 k-points): 14 s on 16 vCPUs (AMD EPYC).", "r²SCAN+rVV10 single point with band energies (12 atoms, 54 k-points, bands at 10 k-points): 16 s on 4 vCPUs (AMD EPYC).", "r²SCAN+rVV10+SOC single point with band energies (12 atoms, 36 k-points, bands at 11 k-points): 15 s on 16 vCPUs (AMD EPYC).", "Together these used 19 vCPU-minutes."]}}